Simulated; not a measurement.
{"formula": "Nb14ZnSn", "space_group": "P4/mmm", "property": "Mössbauer parameters", "of": {"nucleus": "119Sn"}, "method": {"name": "r²SCAN", "program": "dft", "known_error": "In our tests its isomer shifts missed 27 measured ones by 0.12 mm/s on average, and its splittings were typically a quarter off, and too large for tin(II)."}, "notes": ["The parameters are for atoms at rest. Velocities are for the γ ray of 23.87 keV. The splitting has the sign of eQVzz, for the excited level's tabulated quadrupole moment Q of −132 mb (Stone, IAEA, INDC(NDS)-0833, 2021).", "The isomer shift is against CaSnO₃ or SnO₂, from the density at the nucleus by a straight line that is fitted to the measured shifts of 27 sites. How well it ranks similar crystals hasn't been tested.", "Spin–orbit coupling is left out, which can move the gradients at and beside Sn. In our tests it moved some heavy elements' by next to nothing, and Bi's in Bi₂Se₃ by over half."], "structure": {"cell": {"a": 6.628, "c": 6.576}, "sites": [["Nb", "1a", 0, 0, 0], ["Nb", "1c", 0.5, 0.5, 0], ["Nb", "2e", 0, 0.5, 0.5], ["Nb", "2f", 0, 0.5, 0], ["Nb", "8r", 0.2457, 0.2457, 0.2415], ["Zn", "1b", 0, 0, 0.5], ["Sn", "1d", 0.5, 0.5, 0.5]], "relaxed_in": "r²SCAN", "starting_structure": "a calculated one from the Alexandria database"}, "values": {"sites": {"Sn": {"isomer_shift_mm_per_s": 1.41, "quadrupole_splitting_mm_per_s": -0.01, "Vzz_1e21_V_per_m2": 0.154, "asymmetry": 0, "Vzz_axis": "along c"}}}, "ground_state": {"method": "r²SCAN", "program": "dft", "energy_above_hull_meV_per_atom": 67, "magnetic_order": "none"}, "notes_on_the_results": {"notes": ["By Löwdin's projections, Sn's valence shell holds 1.20 s and 3.01 p electrons, of which the p orbital along the axis of Vzz holds 1.01 electrons, and the two across it 1.00 each on average. These counts move charge from anions to cations, so they compare only between sites with like neighbours, and to about 0.03 electron. In our tests an imbalance of under 0.2 electron followed the gradient poorly. In a few test crystals an s electron was worth about +3.6 mm/s of shift, and a p electron −0.4."]}, "run_times": {"this_property": ["r²SCAN single point with electric field gradients (16 atoms, 640 k-points): 10 s on 16 vCPUs (AMD EPYC).", "r²SCAN single point with electric field gradients (16 atoms, 320 k-points): 24 s on 4 vCPUs (AMD EPYC).", "r²SCAN single point (16 atoms, 686 k-points): 22 s on 16 vCPUs (AMD EPYC).", "Together these used 10 vCPU-minutes."]}}